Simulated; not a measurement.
{"formula": "LaY2S3", "space_group": "P-3m1", "property": "optical response and colour of a metal", "method": {"name": "r²SCAN", "program": "dft", "known_error": "In our tests on 21 metals, its reflectance near 633 nm missed the measured one by 4 percentage points in the median, but by 19 to 28 in copper, TiN and AuAl₂, and in an earlier test by 38 in VN."}, "notes": ["The spectrum is that of independent particles, without local fields or spin–orbit coupling. The free electrons' damping isn't calculated, but taken as 0.1 eV. The transitions between bands are smeared by 0.1 eV, and their lifetimes, which would smooth peaks and dips, are left out.", "A reflectance is a flat surface's at normal incidence, and the colour is that of its mirror reflection in daylight. They and ε are means over polarisations. The film is free-standing and has that mean ε, and the sunlight is AM1.5G. The sphere is far smaller than the wavelength, and a value for a range is a mean over photon energy.", "r²SCAN misplaces the f levels of La, so the transitions from or to them are unreliable.", "The lowest plasmon is taken as the first energy at which ε₁ rises through zero with an ε₂ under 2, or under 5 if that zero is sharp. The strongest peak of energy loss can lie far higher."], "values": {"unscreened_plasma_energy_of_free_electrons_eV": 5.74, "least_unscreened_plasma_energy_over_polarisations_eV": 5.65, "polarisation_of_plasmon_and_onset": "none, as they are those of the mean ε", "lowest_plasmon_eV": 2.92, "interband_onset_eV": null, "width_of_clear_window_above_plasmon_eV": 0.0, "reflectance_percent": {"450 nm": 29, "550 nm": 59, "633 nm": 77, "650 nm": 80}, "permittivity_at_633_nm": {"ε1": -5.4, "ε2": 2.0}, "interband_ε2": {"0.5 eV": 29, "0.75 eV": 7.6, "1 eV": 3.5, "1.25 eV": 2.2, "1.5 eV": 1.8, "2 eV": 1.7, "3 eV": 1.4, "5 eV": 3.4}, "plasmonic_quality_−ε1/ε2_at_633_nm": 2.6, "colour_CIELAB": {"L*": 82, "a*": 1, "b*": 33, "C*": 33}, "sunlight_absorbed_by_an_opaque_piece_percent": 27, "daylight_through_a_10_nm_film_percent": 75, "width_of_hyperbolic_range_eV": 0.0, "absorption_of_a_small_sphere_in_water_um2_per_um3": {"400 to 700 nm": 61, "700 to 1350 nm": 3.6}, "mean_interband_ε2_from_800_to_2500_nm": 6.2}, "structure": {"cell": {"a": 3.961, "c": 9.943}, "sites": [["La", "1a", 0, 0, 0], ["Y", "2d", "1/3", "2/3", 0.3375], ["S", "1b", 0, 0, 0.5], ["S", "2d", "1/3", "2/3", 0.8146]], "relaxed_in": "r²SCAN", "starting_structure": "a calculated one from the Open Quantum Materials Database"}, "ground_state": {"method": "r²SCAN", "program": "dft", "energy_above_hull_meV_per_atom": 0, "magnetic_order": "none"}, "notes_on_the_results": {"notes": ["The free electrons' plasma energy is 5.74 eV (5.7 across c and 5.9 along c). With the transitions between bands, the lowest plasmon lies at 2.92 eV, where the mean ε₁ rises through zero and ε₂, with the free electrons' part, is 1.6. By axis, the lowest plasmons are: 2.97 eV across c and 2.81 eV along c.", "Up to 8 eV, the mean ε₂ of the transitions between bands has local peaks of 2.0 at 2.2 eV and 7.8 at 6.8 eV. It is already over 1 at 0.3 eV, the lowest energy that is looked at, so no onset is given. But it falls under 1 higher up. Counting only energies below 5 eV, it stays there longest from 3.51 eV, and that stretch ends at 3.88 eV. It is over 1 at the plasmon, so no clear window, in which it would stay under 1, opens there.", "Between 0.5 and 5 eV, a small sphere of it in water absorbs with its most prominent peak at 2.24 eV, where its cross-section for each volume is 100 μm² per μm³ and ε is −3.2 + 2.1i. The sphere's plasmon needs ε₁ near −3.5 and a small ε₂.", "From 2.82 eV to 2.96 eV, ε₁ is negative for one polarisation and positive for another. But to count as hyperbolic it has to be larger in size than ε₂ in both, and no such range is 0.05 eV wide. Within that stretch it comes nearest at 2.88 eV, where ε is −0.30 + 1.7i across c and 0.24 + 1.5i along c."]}, "run_times": {"this_property": ["r²SCAN single point with independent-particle optics (6 atoms, 605 k-points, 61 empty bands, k·p interpolation between the k-points): 29 min on 4 vCPUs (AMD EPYC)."]}}